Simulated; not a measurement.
{"material": "amorphous B₁O₁.₂₉N₀.₁₄ on monolayer MoSe₂", "family": "amorphous insulators on monolayer channels", "design": {"channel": "MoSe2", "host": "B", "guest": null, "share": 0.4, "nitrogen": 0.1}, "what": "one periodic stack of amorphous B₁O₁.₂₉N₀.₁₄ and monolayer MoSe₂, with two interfaces", "formula": "Mo12B66H8N10O88Se24", "method": "A stack is periodic, with one perfect trigonal prismatic sheet of 12 formula units between the two faces of a film of the insulator. The film was melted and quenched alone by the learned potential PET-MAD, with every mass set to 25 u, and four hydrogens on each face, which extra anions balance (two H₂O in an oxide). Restraints kept it within 21 Å, the anions apart, and each hydrogen on an anion near its face. That potential, with D3's dispersion, laid the sheet on the film and set the stack's height. Then r²SCAN+rVV10 relaxed its atoms for up to about eight steps at Γ, and r²SCAN at one other k-point lined up the sheet and the film's middle by the potentials at their atoms. The insulator's edges are medians over 6 cells of the glass alone, which PET-MAD quenched and r²SCAN relaxed. They are from PBE0 with 1/ε∞ of exact exchange, in one snapshot of PET-MAD's zero-point and 300 K vibrations. The sheet is cut from the 2H crystal, as r²SCAN+rVV10 relaxes that. Its edges are the free sheet's in HSE06, each moved as spin–orbit coupling moves r²SCAN's. The code is our DFT code, but for the crystal, the spin–orbit shifts and the glass's ε∞, which are VASP's. VASP is version 6.6.1, in our patched build r9 for the channel, and its unpatched build for the permittivity. Stacks and cells of the glass are tested by their structures, with limits of our own, and those that fail are left out of the means. A stack fails if its film flew apart in the melt, if its film is polarised, if it holds a molecule of N₂, or if it partly crystallised. A cell of the glass fails for either of the last two reasons, and also counts as partly crystallised if neighbouring cations' bond-order vectors q₆ overlap by over 0.5 on average. One with a bond between two anions is also run in r²SCAN on 2×2×2 k-points, and fails unless it has a gap of at least 0.5 eV there. Any that fail several tests are counted under only one. The method's own check against measurements was made without these tests. A film counts as polarised if its ions' formal charges, such as −2 for O, add up to a dipole of over 15 e Å, or if its potential varies by over 1 eV with depth. That potential is r²SCAN's at the atoms, less the bulk glass's, averaged over each of six layers 3 Å deep, and without the part that the two surfaces share in the median of this design's films. In 1 of the 6 cells of the glass that count, the relaxation stopped with a force of over 0.1 eV/Å left. The largest is 0.14 eV/Å.", "check_against_measurements": {"summary": "This method failed its check, against 20 barriers for holes by photoemission on MoS₂ and WS₂ of one or more layers. A change of insulator was 1.31 eV off (root mean square), where 0.5 was allowed and predicting no change gives 1.28. The values were 1.0 eV off, and the worst, one each of TiO₂ and ZnO, 2.5 eV. Three changes of channel on silica were 0.95 eV off, against 0.57. Six conduction edges by internal photoemission were from 0.4 eV too low to 1.4 eV too high. These figures are from before hydrogen was tethered to the anions in the melt. The channel's gap, which the barrier for electrons subtracts, is unchecked, as are the density, the permittivity and the bonds.", "properties": {}}, "caveats": ["A stack has a gap if r²SCAN gives it over 0.3 eV at its one k-point. The others are averaged in, and the mean is unsound if they are the majority.", "By our own rule, a cell is partly crystallised if its cations' strongest Bragg peak is over half a perfect crystal's. Glassy ones have 0.15 to 0.4 of it, and some lie between.", "The hybrid's gaps of these glasses can miss those of real films by about 2 eV either way. Silica's is 9.9 eV against a measured 8.9 (Afanas'ev and Stesmans, 2000).", "The quick quench leaves defects in some films, such as molecules of water, or silicon with under four anions."], "caution": "Some of these results are doubtful; see the notes after them.", "this_stack": {"electron_barrier_ev": 3.536, "hole_barrier_ev": 3.989, "r2scan_gap_at_one_k_point_ev": 2.007}, "mean_of_all_stacks": {"electron_barrier_ev": 3.299, "hole_barrier_ev": 4.225, "percent_with_a_gap": 100.0}, "stacks_in_the_mean": "8 of 16", "partly_crystallised": false, "strongest_bragg_peak_of_the_cations": 0.196, "closest_pair_across_without_hydrogen": {"atoms": "Se–O", "angstrom": 3.21}, "hydrogens_on_no_anion": 0, "oxygens_with_two_or_more_hydrogens": 0, "quench_ps": 14.7, "structure_from_learned_potential": {"lattice_angstrom": [[11.46, 0.0, 0.0], [-5.73, 9.924, 0.0], [0.0, 0.0, 28.117]], "sites_fractional": [["Mo", 0.1718, 0.67, 0.0627], ["Se", 0.8386, 0.3356, 0.0048], ["Se", 0.8385, 0.3362, 0.1223], ["Mo", 0.3379, 0.0027, 0.0631], ["Se", 0.0045, 0.6694, 0.0042], ["Se", 0.0055, 0.6693, 0.122], ["Mo", 0.1721, 0.1691, 0.0634], ["Se", 0.839, 0.8367, 0.0045], ["Se", 0.8381, 0.8357, 0.1221], ["Mo", 0.339, 0.5025, 0.0628], ["Se", 0.0056, 0.1693, 0.0048], ["Se", 0.0055, 0.1697, 0.1224], ["Mo", 0.5046, 0.8356, 0.0634], ["Se", 0.1713, 0.502, 0.004], ["Se", 0.1724, 0.5035, 0.1207], ["Mo", 0.5048, 0.3355, 0.0629], ["Se", 0.1712, 0.0023, 0.0045], ["Se", 0.1718, 0.0025, 0.1222], ["Mo", 0.672, 0.6692, 0.0631], ["Se", 0.3381, 0.3354, 0.0043], ["Se", 0.339, 0.3366, 0.1219], ["Mo", 0.8391, 0.0029, 0.0636], ["Se", 0.5056, 0.67, 0.0041], ["Se", 0.5051, 0.6687, 0.1218], ["Mo", 0.6713, 0.1693, 0.0635], ["Se", 0.3389, 0.8364, 0.0041], ["Se", 0.3379, 0.836, 0.1219], ["Mo", 0.8381, 0.5025, 0.0632], ["Se", 0.505, 0.1687, 0.0043], ["Se", 0.5042, 0.1692, 0.1221], ["Mo", 0.0052, 0.8363, 0.0634], ["Se", 0.6718, 0.5025, 0.0042], ["Se", 0.671, 0.5023, 0.1218], ["Mo", 0.0051, 0.3354, 0.0633], ["Se", 0.6715, 0.0026, 0.0051], ["Se", 0.6714, 0.0025, 0.1223], ["O", 0.6782, 0.7238, 0.3425], ["B", 0.4443, 0.7561, 0.2486], ["B", 0.5006, 0.2155, 0.6539], ["B", 0.3231, 0.2492, 0.3994], ["O", 0.5337, 0.712, 0.7275], ["O", 0.1148, 0.5334, 0.2368], ["O", 0.1415, 0.3464, 0.7485], ["B", 0.0618, 0.7746, 0.4978], ["N", 0.245, 0.5734, 0.3406], ["O", 0.4971, 0.9767, 0.357], ["O", 0.9861, 0.8143, 0.4716], ["O", 0.3068, 0.2884, 0.7251], ["B", 0.8435, 0.4153, 0.5772], ["O", 0.7488, 0.1682, 0.8972], ["N", 0.0968, 0.322, 0.5719], ["B", 0.5241, 0.8961, 0.8509], ["O", 0.6121, 0.9048, 0.4046], ["O", 0.7627, 0.8688, 0.7287], ["O", 0.9207, 0.0018, 0.7838], ["O", 0.3363, 0.9342, 0.2959], ["B", 0.8205, 0.1382, 0.6902], ["O", 0.2464, 0.7626, 0.8008], ["B", 0.2859, 0.7197, 0.448], ["O", 0.0245, 0.0003, 0.5214], ["B", 0.0899, 0.2148, 0.3262], ["O", 0.2291, 0.2627, 0.4248], ["B", 0.0544, 0.2923, 0.8626], ["O", 0.1152, 0.7469, 0.2872], ["O", 0.5708, 0.9307, 0.5128], ["B", 0.3182, 0.1866, 0.6049], ["B", 0.5211, 0.9901, 0.5424], ["B", 0.2522, 0.3673, 0.7255], ["O", 0.3459, 0.6731, 0.2179], ["O", 0.8124, 0.5934, 0.6335], ["B", 0.7217, 0.8351, 0.314], ["B", 0.9836, 0.316, 0.5694], ["B", 0.3806, 0.6081, 0.3241], ["B", 0.6918, 0.9627, 0.4947], ["B", 0.5583, 0.6141, 0.5914], ["B", 0.097, 0.58, 0.6789], ["O", 0.8962, 0.1113, 0.6597], ["B", 0.4682, 0.1282, 0.7854], ["O", 0.0124, 0.2012, 0.4541], ["N", 0.853, 0.2954, 0.5685], ["O", 0.6259, 0.5023, 0.3532], ["O", 0.5959, 0.7075, 0.5558], ["O", 0.172, 0.9143, 0.8222], ["B", 0.7286, 0.9789, 0.3789], ["B", 0.2998, 0.7754, 0.6443], ["B", 0.237, 0.5468, 0.2261], ["B", 0.2751, 0.8182, 0.5291], ["O", 0.6143, 0.2986, 0.6792], ["O", 0.4681, 0.7961, 0.8171], ["B", 0.956, 0.3937, 0.8252], ["O", 0.1915, 0.8653, 0.5068], ["O", 0.4458, 0.5458, 0.3423], ["B", 0.8776, 0.1245, 0.4443], ["O", 0.7555, 0.2044, 0.6756], ["B", 0.3079, 0.1886, 0.7519], ["O", 0.0811, 0.0977, 0.3316], ["O", 0.316, 0.7551, 0.4924], ["O", 0.6608, 0.9585, 0.8547], ["B", 0.7504, 0.0533, 0.8858], ["O", 0.4324, 0.2169, 0.7673], ["O", 0.9717, 0.1947, 0.8301], ["O", 0.637, 0.8334, 0.6573], ["O", 0.4532, 0.7152, 0.294], ["O", 0.8337, 0.8114, 0.5587], ["B", 0.2685, 0.8909, 0.8032], ["O", 0.7342, 0.8692, 0.497], ["O", 0.442, 0.9193, 0.8795], ["B", 0.2523, 0.6471, 0.3825], ["O", 0.8888, 0.5551, 0.2851], ["B", 0.8335, 0.9923, 0.7494], ["O", 0.2537, 0.4373, 0.2247], ["O", 0.8141, 0.0979, 0.7368], ["O", 0.9301, 0.771, 0.2644], ["O", 0.1945, 0.713, 0.5661], ["B", 0.2035, 0.315, 0.5924], ["B", 0.4885, 0.8803, 0.3879], ["B", 0.558, 0.3755, 0.3723], ["B", 0.7987, 0.7388, 0.2566], ["O", 0.841, 0.0286, 0.9084], ["O", 0.2603, 0.3854, 0.6355], ["O", 0.1484, 0.2794, 0.8883], ["B", 0.9306, 0.5897, 0.6337], ["O", 0.0608, 0.4595, 0.7005], ["O", 0.4542, 0.3454, 0.4033], ["B", 0.0733, 0.4199, 0.7444], ["O", 0.1949, 0.0711, 0.7623], ["B", 0.1136, 0.4544, 0.3288], ["O", 0.6919, 0.3341, 0.9035], ["O", 0.9591, 0.0159, 0.5995], ["B", 0.7196, 0.7921, 0.5362], ["B", 0.6433, 0.2515, 0.3213], ["O", 0.6047, 0.5274, 0.5938], ["B", 0.8788, 0.0643, 0.614], ["B", 0.5065, 0.7569, 0.6384], ["O", 0.7637, 0.8338, 0.2686], ["N", 0.4626, 0.6158, 0.6265], ["O", 0.2894, 0.1435, 0.368], ["B", 0.3202, 0.9963, 0.6364], ["O", 0.2572, 0.0503, 0.6109], ["O", 0.3867, 0.9921, 0.7854], ["O", 0.7363, 0.9523, 0.3314], ["N", 0.9664, 0.5359, 0.5927], ["B", 0.7437, 0.1546, 0.5719], ["O", 0.7032, 0.6192, 0.2383], ["N", 0.1069, 0.0873, 0.8381], ["O", 0.4421, 0.0785, 0.6587], ["O", 0.4343, 0.8192, 0.6358], ["O", 0.5937, 0.1768, 0.8037], ["O", 0.0727, 0.0331, 0.4394], ["B", 0.4589, 0.0166, 0.3175], ["O", 0.5942, 0.2837, 0.3607], ["O", 0.9257, 0.4039, 0.4421], ["B", 0.1577, 0.0193, 0.8081], ["B", 0.3465, 0.7326, 0.7958], ["O", 0.6129, 0.1139, 0.5632], ["O", 0.5355, 0.8801, 0.2324], ["N", 0.1627, 0.6079, 0.4242], ["O", 0.7219, 0.4111, 0.5784], ["B", 0.4047, 0.6223, 0.7331], ["B", 0.5822, 0.5916, 0.3454], ["B", 0.7201, 0.2804, 0.7912], ["B", 0.8894, 0.4487, 0.3085], ["B", 0.2021, 0.8747, 0.3048], ["B", 0.0614, 0.6333, 0.558], ["N", 0.8132, 0.3347, 0.8306], ["N", 0.3648, 0.7673, 0.4032], ["B", 0.7141, 0.5133, 0.6013], ["O", 0.1445, 0.9349, 0.3298], ["O", 0.0161, 0.442, 0.7824], ["O", 0.773, 0.3261, 0.3061], ["O", 0.2849, 0.1772, 0.897], ["B", 0.7508, 0.2777, 0.8772], ["B", 0.1803, 0.1812, 0.8759], ["B", 0.7043, 0.271, 0.7009], ["B", 0.3574, 0.5033, 0.6504], ["B", 0.1044, 0.1664, 0.4402], ["O", 0.3447, 0.5026, 0.7037], ["O", 0.2277, 0.6487, 0.6639], ["O", 0.2531, 0.8624, 0.646], ["B", 0.9776, 0.6903, 0.2802], ["O", 0.2545, 0.2366, 0.5776], ["O", 0.3895, 0.9325, 0.552], ["B", 0.6478, 0.8062, 0.7034], ["O", 0.0012, 0.647, 0.5171], ["B", 0.0378, 0.5001, 0.4348], ["N", 0.102, 0.3288, 0.3184], ["B", 0.0257, 0.947, 0.4773], ["B", 0.1743, 0.0588, 0.3446], ["O", 0.0031, 0.4711, 0.331], ["O", 0.0073, 0.6249, 0.6739], ["O", 0.5528, 0.1362, 0.297], ["B", 0.9418, 0.9425, 0.5588], ["O", 0.0357, 0.4005, 0.8644], ["B", 0.9981, 0.0961, 0.8165], ["O", 0.781, 0.0605, 0.5844], ["O", 0.3197, 0.6269, 0.7648], ["O", 0.4388, 0.2697, 0.6275], ["O", 0.7802, 0.0894, 0.478], ["O", 0.8444, 0.0775, 0.3983], ["O", 0.7521, 0.3197, 0.7454], ["H", 0.6081, 0.9332, 0.254], ["H", 0.7343, 0.555, 0.2372], ["H", 0.1765, 0.3599, 0.2384], ["H", 0.1266, 0.6195, 0.247], ["H", 0.7005, 0.4135, 0.8886], ["H", 0.3257, 0.2412, 0.9227], ["H", 0.4881, 0.994, 0.9011], ["H", 0.8277, 0.9408, 0.9008]]}, "structure_after_r2scan": {"lattice_angstrom": [[11.46, 0.0, 0.0], [-5.73, 9.924, 0.0], [0.0, 0.0, 28.117]], "sites_fractional": [["Mo", 0.1863, 0.6654, 0.0653], ["Se", 0.8527, 0.3313, 0.0061], ["Se", 0.8531, 0.332, 0.1246], ["Mo", 0.3525, 0.9981, 0.0654], ["Se", 0.0195, 0.6652, 0.0062], ["Se", 0.0194, 0.6647, 0.1245], ["Mo", 0.1856, 0.1647, 0.0654], ["Se", 0.8525, 0.832, 0.0064], ["Se", 0.8523, 0.8314, 0.1247], ["Mo", 0.3535, 0.4987, 0.0649], ["Se", 0.0192, 0.1647, 0.0064], ["Se", 0.0196, 0.1654, 0.1247], ["Mo", 0.5184, 0.8311, 0.066], ["Se", 0.186, 0.4985, 0.006], ["Se", 0.1875, 0.4984, 0.1236], ["Mo", 0.5193, 0.331, 0.065], ["Se", 0.1855, 0.9978, 0.0063], ["Se", 0.1858, 0.9982, 0.1245], ["Mo", 0.6856, 0.665, 0.0655], ["Se", 0.3525, 0.3311, 0.0061], ["Se", 0.3531, 0.3318, 0.1242], ["Mo", 0.8526, 0.9986, 0.0656], ["Se", 0.5199, 0.6661, 0.0063], ["Se", 0.5189, 0.6643, 0.1249], ["Mo", 0.6858, 0.1654, 0.0656], ["Se", 0.353, 0.8318, 0.0063], ["Se", 0.3521, 0.832, 0.1248], ["Mo", 0.8529, 0.4981, 0.0652], ["Se", 0.5191, 0.1639, 0.0061], ["Se", 0.519, 0.165, 0.1246], ["Mo", 0.0191, 0.8315, 0.0655], ["Se", 0.6863, 0.4987, 0.0062], ["Se", 0.6856, 0.4973, 0.124], ["Mo", 0.0194, 0.3315, 0.0653], ["Se", 0.6843, 0.9976, 0.0072], ["Se", 0.6858, 0.9985, 0.1249], ["O", 0.6711, 0.6944, 0.3442], ["B", 0.4352, 0.762, 0.2609], ["B", 0.4912, 0.2198, 0.6489], ["B", 0.3171, 0.2372, 0.4076], ["O", 0.5114, 0.755, 0.7179], ["O", 0.0953, 0.515, 0.2305], ["O", 0.1545, 0.3618, 0.75], ["B", 0.0666, 0.7759, 0.4963], ["N", 0.2411, 0.5498, 0.345], ["O", 0.5078, 0.9638, 0.3558], ["O", 0.9787, 0.8048, 0.4734], ["O", 0.33, 0.3186, 0.7258], ["B", 0.8499, 0.4369, 0.5749], ["O", 0.7374, 0.1691, 0.8903], ["N", 0.1087, 0.3505, 0.5678], ["B", 0.5093, 0.896, 0.8543], ["O", 0.612, 0.8792, 0.4022], ["O", 0.7449, 0.8939, 0.7188], ["O", 0.9127, 0.0134, 0.7744], ["O", 0.3236, 0.9234, 0.3052], ["B", 0.8309, 0.1698, 0.6837], ["O", 0.2374, 0.7693, 0.8017], ["B", 0.2874, 0.7191, 0.4468], ["O", 0.0247, 0.9982, 0.5208], ["B", 0.0878, 0.1944, 0.3263], ["O", 0.2218, 0.2509, 0.4323], ["B", 0.0403, 0.2935, 0.858], ["O", 0.1082, 0.7233, 0.3046], ["O", 0.5777, 0.9315, 0.5191], ["B", 0.3064, 0.188, 0.6012], ["B", 0.5343, 0.011, 0.5395], ["B", 0.2663, 0.3895, 0.7257], ["O", 0.3227, 0.6961, 0.2331], ["O", 0.8145, 0.595, 0.64], ["B", 0.7166, 0.8026, 0.3142], ["B", 0.9948, 0.3426, 0.5636], ["B", 0.3755, 0.5855, 0.3261], ["B", 0.6922, 0.9611, 0.4958], ["B", 0.5582, 0.6183, 0.592], ["B", 0.1083, 0.5853, 0.6737], ["O", 0.9078, 0.1414, 0.6544], ["B", 0.4686, 0.1243, 0.7772], ["O", 0.9987, 0.1908, 0.4529], ["N", 0.8638, 0.3221, 0.5619], ["O", 0.615, 0.4729, 0.3581], ["O", 0.5994, 0.7005, 0.5526], ["O", 0.1719, 0.9308, 0.816], ["B", 0.7279, 0.957, 0.3764], ["B", 0.274, 0.7679, 0.6195], ["B", 0.23, 0.5611, 0.2364], ["B", 0.2969, 0.8562, 0.519], ["O", 0.6066, 0.3065, 0.6726], ["O", 0.4529, 0.792, 0.8217], ["B", 0.9465, 0.397, 0.8196], ["O", 0.1941, 0.8788, 0.5028], ["O", 0.4385, 0.5168, 0.3406], ["B", 0.8658, 0.1143, 0.4407], ["O", 0.7679, 0.2372, 0.6682], ["B", 0.3193, 0.2077, 0.7491], ["O", 0.0788, 0.0777, 0.3335], ["O", 0.3233, 0.7727, 0.49], ["O", 0.6401, 0.9386, 0.8659], ["B", 0.7396, 0.0519, 0.8877], ["O", 0.4392, 0.2222, 0.7641], ["O", 0.9569, 0.1959, 0.8255], ["O", 0.6228, 0.8548, 0.646], ["O", 0.4521, 0.7044, 0.3017], ["O", 0.8367, 0.8172, 0.5617], ["B", 0.2634, 0.8987, 0.7983], ["O", 0.7413, 0.8734, 0.498], ["O", 0.4323, 0.9439, 0.8733], ["B", 0.2509, 0.6316, 0.3846], ["O", 0.8835, 0.5285, 0.3004], ["B", 0.8265, 0.0127, 0.741], ["O", 0.2762, 0.4744, 0.2457], ["O", 0.8187, 0.1265, 0.73], ["O", 0.9263, 0.7382, 0.2725], ["O", 0.2068, 0.735, 0.5708], ["B", 0.2052, 0.3296, 0.5903], ["B", 0.4916, 0.8637, 0.3863], ["B", 0.5506, 0.3536, 0.3822], ["B", 0.7951, 0.701, 0.2607], ["O", 0.844, 0.0463, 0.9087], ["O", 0.2629, 0.3949, 0.634], ["O", 0.1349, 0.2809, 0.8831], ["B", 0.9362, 0.5996, 0.6373], ["O", 0.0839, 0.4703, 0.6974], ["O", 0.4485, 0.3304, 0.4132], ["B", 0.0812, 0.4296, 0.7426], ["O", 0.2004, 0.0942, 0.757], ["B", 0.1115, 0.4289, 0.3349], ["O", 0.6654, 0.3234, 0.8937], ["O", 0.9626, 0.0297, 0.5977], ["B", 0.7239, 0.793, 0.5369], ["B", 0.6339, 0.2341, 0.333], ["O", 0.6077, 0.5375, 0.6028], ["B", 0.8901, 0.0888, 0.6094], ["B", 0.4936, 0.7695, 0.6257], ["O", 0.7552, 0.7945, 0.269], ["N", 0.4579, 0.6263, 0.6219], ["O", 0.2823, 0.1328, 0.3758], ["B", 0.3077, 0.9973, 0.6348], ["O", 0.2443, 0.0524, 0.609], ["O", 0.3799, 0.9896, 0.7761], ["O", 0.7391, 0.9247, 0.3301], ["N", 0.9708, 0.556, 0.5931], ["B", 0.7583, 0.1806, 0.5656], ["O", 0.7045, 0.5806, 0.2417], ["N", 0.0961, 0.0939, 0.831], ["O", 0.4303, 0.084, 0.6571], ["O", 0.4186, 0.8221, 0.6138], ["O", 0.5961, 0.1642, 0.7918], ["O", 0.0552, 0.0202, 0.4385], ["B", 0.451, 0.0063, 0.3223], ["O", 0.5898, 0.2614, 0.3749], ["O", 0.9277, 0.4042, 0.4504], ["B", 0.1564, 0.0346, 0.8015], ["B", 0.3364, 0.7376, 0.7969], ["O", 0.6259, 0.1365, 0.5577], ["O", 0.5319, 0.8872, 0.2474], ["N", 0.1644, 0.6011, 0.4273], ["O", 0.7273, 0.4284, 0.579], ["B", 0.3956, 0.6464, 0.7281], ["B", 0.5737, 0.5625, 0.3467], ["B", 0.7161, 0.2832, 0.7834], ["B", 0.8836, 0.4204, 0.3222], ["B", 0.1917, 0.8546, 0.3187], ["B", 0.0739, 0.6476, 0.5607], ["N", 0.8036, 0.3373, 0.8241], ["N", 0.3638, 0.7569, 0.4021], ["B", 0.7166, 0.5223, 0.6066], ["O", 0.1358, 0.9124, 0.346], ["O", 0.0081, 0.4446, 0.7767], ["O", 0.7655, 0.2995, 0.3201], ["O", 0.2706, 0.178, 0.8912], ["B", 0.7361, 0.2756, 0.8697], ["B", 0.1666, 0.1832, 0.8702], ["B", 0.7037, 0.2904, 0.6943], ["B", 0.3546, 0.5179, 0.6473], ["B", 0.092, 0.1555, 0.442], ["O", 0.3477, 0.5228, 0.7015], ["O", 0.2236, 0.6463, 0.6487], ["O", 0.2474, 0.8643, 0.6415], ["B", 0.9733, 0.6627, 0.2941], ["O", 0.2418, 0.2398, 0.5753], ["O", 0.4012, 0.9693, 0.5413], ["B", 0.6297, 0.8363, 0.6931], ["O", 0.0256, 0.6514, 0.5158], ["B", 0.0394, 0.4972, 0.4403], ["N", 0.1019, 0.3092, 0.3169], ["B", 0.0167, 0.9385, 0.4774], ["B", 0.1673, 0.0414, 0.3539], ["O", 0.9972, 0.4369, 0.3431], ["O", 0.0148, 0.6276, 0.6764], ["O", 0.5352, 0.1333, 0.3051], ["B", 0.9444, 0.9486, 0.5594], ["O", 0.0243, 0.4034, 0.859], ["B", 0.9874, 0.1023, 0.8093], ["O", 0.7993, 0.0899, 0.5779], ["O", 0.3132, 0.6378, 0.7637], ["O", 0.4315, 0.2717, 0.6205], ["O", 0.7643, 0.0812, 0.4725], ["O", 0.8389, 0.0655, 0.3948], ["O", 0.746, 0.3371, 0.7393], ["H", 0.6116, 0.9264, 0.267], ["H", 0.7361, 0.5169, 0.2412], ["H", 0.205, 0.3862, 0.2559], ["H", 0.0809, 0.5888, 0.2228], ["H", 0.6729, 0.4031, 0.8794], ["H", 0.3112, 0.2424, 0.9168], ["H", 0.4778, 0.0176, 0.8953], ["H", 0.831, 0.9565, 0.9093]]}, "definitions": "The barrier for holes is the channel's valence edge less the insulator's, and that for electrons is the insulator's conduction edge less the channel's. By our own rule, the glass's valence edge passes over one filled level for every 20 anions, which in oxides usually puts it 0.2 to 0.7 eV under the highest, and with nitrogen can put it further. Its conduction edge passes over up to as many empty levels that are spread over fewer than ten atoms.", "notes_on_the_results": {"caveats": ["The barriers rest on the dipoles of the film's faces, which the potential and the assumed amount of hydrogen set, and the standard errors leave that out. The potential feels no long-range field, and nothing keeps a film unpolarised. So a stack's barriers are for the film's middle, between faces whose own can differ by up to 1 eV in the stacks that count. An insulator that is grown on a sheet may meet it quite differently, and its screening of the sheet's gap isn't included."]}, "run_times": ["r²SCAN and HSE06 on the channel in our DFT code, 2 runs (3 to 12 atoms): 10 to 58 s each on 16 vCPUs (AMD EPYC).", "melt, quench and vibrations of the glass with PET-MAD, 6 runs (136 atoms): 3,116 to 3,662 s each on 4 vCPUs (AMD EPYC).", "r²SCAN relaxation of the glass in our DFT code, 6 runs (136 atoms): 267 to 614 s each on 16 vCPUs (AMD EPYC).", "levels of the glass in our DFT code, once with HSE06 and twice with dielectric-dependent PBE0, 6 runs (136 atoms): 263 to 459 s each on 16 vCPUs (AMD EPYC, Intel Xeon).", "melt and quench of the film with PET-MAD, 16 runs (172 atoms): 2,435 to 3,441 s each on 4 vCPUs (AMD EPYC).", "relaxation of the sheet on the film with PET-MAD and D3, 16 runs (208 atoms): 508 to 1,264 s each on 4 vCPUs (AMD EPYC).", "r²SCAN+rVV10 relaxation of the stack in our DFT code, 16 runs (208 atoms): 75 to 207 s each on 16 vCPUs (AMD EPYC, Intel Xeon)."]}